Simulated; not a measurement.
{"formula": "C15H17FN2O5", "space_group": "P2_1", "property": "electric field gradients and quadrupole couplings", "method": {"name": "r²SCAN+rVV10", "program": "dft", "known_error": "In our tests on 74 crystals, 83 quadrupole couplings of various elements lay typically 10% from the measured ones, and within 25% four times in five, though small ones can be far off."}, "notes": ["The gradients are for atoms at rest. Vzz is the tensor's principal value of largest size. A coupling is the size of eQVzz/h, for the isotope's tabulated quadrupole moment Q (Stone, IAEA, INDC(NDS)-0833, 2021). A site's number counts its element's sites in the structure's order.", "Our tests had no ²H, and no ¹⁴N in a molecule. Where water or a CH₃, NH₃ or NH₄ group turns, a measured coupling is an average, and can be far smaller.", "The remaining notes are on the crystal's structure and ground state.", "In a crystal of molecules, the gap in r²SCAN+rVV10 was typically 35 to 45% narrower than by G₀W₀ in our tests."], "caution": "Some of these results are doubtful; see the notes after them.", "values": {"sites": {"C1": {"Vzz_1e21_V_per_m2": 2.36, "asymmetry": 0.31}, "C2": {"Vzz_1e21_V_per_m2": -4.56, "asymmetry": 0.78}, "C3": {"Vzz_1e21_V_per_m2": 1.82, "asymmetry": 0.9}, "C4": {"Vzz_1e21_V_per_m2": 3.43, "asymmetry": 0.56}, "C5": {"Vzz_1e21_V_per_m2": 3.48, "asymmetry": 0.21}, "C6": {"Vzz_1e21_V_per_m2": 2.36, "asymmetry": 0.23}, "C7": {"Vzz_1e21_V_per_m2": 3.58, "asymmetry": 0.32}, "C8": {"Vzz_1e21_V_per_m2": 2.28, "asymmetry": 0.17}, "C9": {"Vzz_1e21_V_per_m2": 2.93, "asymmetry": 0.02}, "C10": {"Vzz_1e21_V_per_m2": 3.59, "asymmetry": 0.51}, "C11": {"Vzz_1e21_V_per_m2": 3.35, "asymmetry": 0.44}, "C12": {"Vzz_1e21_V_per_m2": 2.36, "asymmetry": 0.71}, "C13": {"Vzz_1e21_V_per_m2": 0.8, "asymmetry": 0.56}, "C14": {"Vzz_1e21_V_per_m2": 0.42, "asymmetry": 0.54}, "C15": {"Vzz_1e21_V_per_m2": 3.91, "asymmetry": 0.97}, "H1": {"Vzz_1e21_V_per_m2": 2.6, "asymmetry": 0.04, "isotope": "2H", "quadrupole_coupling_size_MHz": 0.18, "highest_NQR_line_MHz": 0.137}, "H2": {"Vzz_1e21_V_per_m2": 2.66, "asymmetry": 0.06, "isotope": "2H", "quadrupole_coupling_size_MHz": 0.184, "highest_NQR_line_MHz": 0.141}, "H3": {"Vzz_1e21_V_per_m2": 2.7, "asymmetry": 0.04, "isotope": "2H", "quadrupole_coupling_size_MHz": 0.187, "highest_NQR_line_MHz": 0.142}, "H4": {"Vzz_1e21_V_per_m2": 2.64, "asymmetry": 0.05, "isotope": "2H", "quadrupole_coupling_size_MHz": 0.183, "highest_NQR_line_MHz": 0.139}, "H5": {"Vzz_1e21_V_per_m2": 2.74, "asymmetry": 0.06, "isotope": "2H", "quadrupole_coupling_size_MHz": 0.189, "highest_NQR_line_MHz": 0.144}, "H6": {"Vzz_1e21_V_per_m2": 2.93, "asymmetry": 0.06, "isotope": "2H", "quadrupole_coupling_size_MHz": 0.203, "highest_NQR_line_MHz": 0.155}, "H7": {"Vzz_1e21_V_per_m2": 2.91, "asymmetry": 0.05, "isotope": "2H", "quadrupole_coupling_size_MHz": 0.201, "highest_NQR_line_MHz": 0.153}, "H8": {"Vzz_1e21_V_per_m2": 2.9, "asymmetry": 0.05, "isotope": "2H", "quadrupole_coupling_size_MHz": 0.201, "highest_NQR_line_MHz": 0.153}, "H9": {"Vzz_1e21_V_per_m2": 2.62, "asymmetry": 0.06, "isotope": "2H", "quadrupole_coupling_size_MHz": 0.181, "highest_NQR_line_MHz": 0.139}, "H10": {"Vzz_1e21_V_per_m2": 2.8, "asymmetry": 0.03, "isotope": "2H", "quadrupole_coupling_size_MHz": 0.194, "highest_NQR_line_MHz": 0.147}, "H11": {"Vzz_1e21_V_per_m2": 2.61, "asymmetry": 0.05, "isotope": "2H", "quadrupole_coupling_size_MHz": 0.18, "highest_NQR_line_MHz": 0.138}, "H12": {"Vzz_1e21_V_per_m2": 2.79, "asymmetry": 0.04, "isotope": "2H", "quadrupole_coupling_size_MHz": 0.193, "highest_NQR_line_MHz": 0.146}, "H13": {"Vzz_1e21_V_per_m2": 2.8, "asymmetry": 0.03, "isotope": "2H", "quadrupole_coupling_size_MHz": 0.194, "highest_NQR_line_MHz": 0.147}, "H14": {"Vzz_1e21_V_per_m2": 2.78, "asymmetry": 0.03, "isotope": "2H", "quadrupole_coupling_size_MHz": 0.192, "highest_NQR_line_MHz": 0.145}, "H15": {"Vzz_1e21_V_per_m2": 2.82, "asymmetry": 0.02, "isotope": "2H", "quadrupole_coupling_size_MHz": 0.195, "highest_NQR_line_MHz": 0.147}, "H16": {"Vzz_1e21_V_per_m2": 2.66, "asymmetry": 0.03, "isotope": "2H", "quadrupole_coupling_size_MHz": 0.184, "highest_NQR_line_MHz": 0.139}, "H17": {"Vzz_1e21_V_per_m2": 2.84, "asymmetry": 0.03, "isotope": "2H", "quadrupole_coupling_size_MHz": 0.196, "highest_NQR_line_MHz": 0.149}, "O1": {"Vzz_1e21_V_per_m2": -22.9, "asymmetry": 0.91, "isotope": "17O", "quadrupole_coupling_size_MHz": 14.2, "highest_NQR_line_MHz": 3.8}, "O2": {"Vzz_1e21_V_per_m2": -19.0, "asymmetry": 0.88, "isotope": "17O", "quadrupole_coupling_size_MHz": 11.7, "highest_NQR_line_MHz": 3.17}, "O3": {"Vzz_1e21_V_per_m2": -22.1, "asymmetry": 0.62, "isotope": "17O", "quadrupole_coupling_size_MHz": 13.7, "highest_NQR_line_MHz": 3.85}, "O4": {"Vzz_1e21_V_per_m2": -22.9, "asymmetry": 0.53, "isotope": "17O", "quadrupole_coupling_size_MHz": 14.2, "highest_NQR_line_MHz": 4.05}, "O5": {"Vzz_1e21_V_per_m2": -19.3, "asymmetry": 0.91, "isotope": "17O", "quadrupole_coupling_size_MHz": 11.9, "highest_NQR_line_MHz": 3.21}, "N1": {"Vzz_1e21_V_per_m2": -14.9, "asymmetry": 0.63, "Vzz_axis": "at 80° to its shortest bond (to O)", "isotope": "14N", "quadrupole_coupling_size_MHz": 7.35, "highest_NQR_line_MHz": 6.68}, "N2": {"Vzz_1e21_V_per_m2": -2.99, "asymmetry": 0.07, "Vzz_axis": "at 60° to its shortest bond (to O)", "isotope": "14N", "quadrupole_coupling_size_MHz": 1.48, "highest_NQR_line_MHz": 1.13}, "F": {"Vzz_1e21_V_per_m2": 27.2, "asymmetry": 0.16}}}, "structure": {"cell": {"a": 6.111, "b": 8.772, "c": 13.764, "beta": 100.07}, "sites": [["C", "2a", 0.0128, 0, 0.3568], ["C", "2a", 0.0311, 0.5116, 0.1269], ["C", "2a", 0.041, 0.5289, 0.3275], ["C", "2a", 0.0594, 0.5518, 0.4363], ["C", "2a", 0.0865, 0.1315, 0.7361], ["C", "2a", 0.0911, 0.1244, 0.8372], ["C", "2a", 0.1379, 0.5753, 0.7285], ["C", "2a", 0.1553, 0.4056, 0.1874], ["C", "2a", 0.1597, 0.415, 0.2885], ["C", "2a", 0.2753, 0.6298, 0.4912], ["C", "2a", 0.3336, 0.6381, 0.6837], ["C", "2a", 0.3291, 0.544, 0.5891], ["C", "2a", 0.383, 0.8843, 0.1441], ["C", "2a", 0.4611, 0.6225, 0.9223], ["C", "2a", 0.4618, 0.5187, 0.8339], ["H", "2a", 0.0781, 0.1237, 0.5498], ["H", "2a", 0.0525, 0.6612, 0.7654], ["H", "2a", 0.1203, 0.9129, 0.3336], ["H", "2a", 0.1163, 0.0881, 0.399], ["H", "2a", 0.1807, 0.2189, 0.7062], ["H", "2a", 0.1843, 0.2068, 0.8863], ["H", "2a", 0.2481, 0.3179, 0.1571], ["H", "2a", 0.2575, 0.3334, 0.3367], ["H", "2a", 0.2519, 0.752, 0.4973], ["H", "2a", 0.2118, 0.9244, 0.1271], ["H", "2a", 0.3223, 0.7607, 0.669], ["H", "2a", 0.3508, 0.7198, 0.9022], ["H", "2a", 0.4046, 0.5597, 0.9817], ["H", "2a", 0.402, 0.8086, 0.2077], ["H", "2a", 0.3711, 0.1644, 0.0509], ["H", "2a", 0.4857, 0.4836, 0.5922], ["H", "2a", 0.4188, 0.8215, 0.0803], ["O", "2a", 0.0581, 0.4075, 0.4859], ["O", "2a", 0.2443, 0.4647, 0.7965], ["O", "2a", 0.4354, -0.0058, 0.562], ["O", "2a", 0.4702, 0.7131, 0.3715], ["O", "2a", 0.526, 0.6062, 0.7544], ["N", "2a", 0.148, 0.4312, 0.5876], ["N", "2a", 0.4545, 0.6118, 0.4306], ["F", "2a", 0.0299, 0.5045, 0.0287]], "relaxed_in": "r²SCAN+rVV10", "starting_structure": "a measured one from the Crystallography Open Database"}, "ground_state": {"method": "r²SCAN+rVV10", "program": "dft", "energy_above_hull_meV_per_atom": 368, "magnetic_order": "none"}, "notes_on_the_results": {"notes": ["By Löwdin's projections, N1's p orbital along the axis of Vzz holds 1.68 electrons, and the two across it 1.00 each on average; N2's p orbital along the axis of Vzz holds 1.14 electrons, and the two across it 1.05 each on average. These counts move charge from anions to cations, so they compare only between sites with like neighbours, and to about 0.03 electron. In our tests such counts followed large changes of a gradient, but not always those of about 10%.", "Where the asymmetry is near 1, Vzz's sign and axis say little.", "The remaining notes are on the crystal's structure and ground state.", "Its volume ends 7% smaller than in the measured structure from which it began. The calculation leaves out thermal and zero-point expansion."]}, "run_times": {"this_property": ["r²SCAN+rVV10 single point with electric field gradients (80 atoms, 60 k-points): 44 s on 16 vCPUs (Intel Xeon).", "r²SCAN+rVV10 single point (80 atoms, 60 k-points): 75 s on 16 vCPUs (Intel Xeon).", "Together these used 32 vCPU-minutes."]}}